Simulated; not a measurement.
{"material": "amorphous SiO₂/largely crystalline HfO₂ with an oxide layer of 50% Gd and 50% Sm, at 3.6×10¹⁴ cations/cm²", "family": "thinner and thicker dipole layers between amorphous silica and largely crystalline hafnia", "design": {"dopant": "Sm", "codopant": "Gd", "share": 50, "cations": 4}, "added_cations_1e14_per_cm2": {"Gd": 1.81, "Sm": 1.81}, "method": "Learned potentials made this structure. NEP89 quenched the two films, and PET-MAD relaxed them, and then, with every mass set to 25 u, melted the middle of the stack at 5000 K, held it at 3200 K for 4.5 ps, cooled it to 1400 K in 9 ps and then to 100 K, and relaxed it. r²SCAN in VASP at 420 eV (PAW, Γ point, dipole correction) then relaxed it for up to 12 steps, towards 0.12 eV/Å. Atoms tagged 0 stayed where the potentials put them, and those tagged 2 moved as one body. A threshold shift is the vacuum step of a blank, which is the same stack with a layer of HfO₂, less this stack's. The learned potential is poor for open 4f shells, so it melted Y in place of Gd, and only the DFT relaxation tells the two apart. There Gd is trivalent, with its 4f electrons held in the core, so their levels are left out of the gap. The learned potential is poor for open 4f shells, so it melted Y in place of Sm, and only the DFT relaxation tells the two apart. There Sm is trivalent, with its 4f electrons held in the core, so their levels are left out of the gap. Our DFT code has no PAW file of Eu, Gd or Yb with 4f in the core, so VASP calculated these cells. The undoped ones are our DFT code's. The blank's layer has as many cations as this one. What HSE06 adds to the blank is taken from a blank with eight. No cell was tested for whether bonds still join the silica to the hafnia.", "check_against_measurements": "At this dose the method failed its check. With La, Al and Y, mean shifts from the blank were 0.165 V off, where predicting no shift gives 0.166, though the three came out in the measured order. From the stack with no layer, which wasn't the check's zero, they were 0.05 V off. The measured values were interpolated or scaled from other doses, and the other elements and quantities are unchecked at this one. Measured with Gd alone, in other stacks: about −0.35 V from a cap of unknown dose, though +0.11 V without the gate's silicon overlayer (Caraveo-Frescas et al., Applied Physics Letters, 2012). No measured shift was compared for Sm.", "limits": "There is no silicon channel, gate metal or fixed charge, and the layer was put at the interface by hand. The potentials have no explicit long-range electrostatics. PET-MAD's energies favour large dipoles more than r²SCAN's do, so it probably exaggerates differences between layers. The slab's free faces can set its gap. The melt's height is fixed by an assumed volume for each oxide, which the added thickness mostly repeats.", "note": "This is one small glass. Its step scatters from glass to glass by 0.6 to 1.2 V, depending on the layer, so only the mean of many is a prediction. A state's shares are of its weight inside VASP's PAW spheres, and another division would give other shares.", "caution": "Some of these results are doubtful; see the notes after them.", "zero_of_the_shifts": "The blank only adds HfO₂ to HfO₂, which should shift nothing, yet its vacuum step lies 0.21 ± 0.05 V from that of the stack with no layer, for an unknown cause. So the zero of these shifts is unsure by about that much, and those from the blank were mostly more negative than the measured ones.", "threshold_shift_of_all_cells_V": {"mean": -0.301, "standard_error": 0.076, "cells": 128, "mean_from_the_stack_with_no_layer": -0.088}, "r2SCAN": {"vacuum_step_hafnia_less_silica_eV": -1.25, "slab_gap_eV": 4.457, "highest_filled_state_shares": {"O": 0.93, "Si": 0.0, "Hf": 0.03, "Sm": 0.03, "Gd": 0.01}, "lowest_empty_state_shares": {"O": 0.15, "Si": 0.0, "Hf": 0.84, "Sm": 0.01, "Gd": 0.0}, "threshold_shift_V": 0.002, "largest_force_left_eV_per_angstrom": 0.097, "dopants": {"Gd": {"effective_coordination_number": 4.86, "oxygen_bond_angstrom": 2.238, "share_of_its_oxygens_on_Si": 0.8, "share_of_its_oxygens_on_Hf": 0.2}, "Sm": {"effective_coordination_number": 4.73, "oxygen_bond_angstrom": 2.304, "share_of_its_oxygens_on_Si": 0.45, "share_of_its_oxygens_on_Hf": 0.73}}, "Si_O_Si_bridges": 42, "oxygens_on_one_Si": 12, "O_O_bonds": 0}, "structure_from_the_learned_potentials": {"cell_angstrom": [10.5, 10.5, 28.0], "elements": "O O O O O O O O O O Si O O Si O Si O Si Si Si O O Si O Si Si O O O O O O O O O Si Si Si Si O O O O Si Si Si Si O O O O O O Si O Si Si Si O Si Si O O O Si O O O O O O O Hf O O Hf O O O Hf Hf O Hf O Hf Hf Hf Hf O Hf O O Hf O O O Hf Hf Hf O O O O O O O O O O O O Hf Hf O Hf Hf O O O Hf O O Hf O O O O O Hf O O O O O O Hf O O Hf O O O O Hf Sm O O O Sm O Gd O O Gd", "tags": "0000001010011001100101110011100000010111111100110101001010111010101111111112112222111122112121221122222111122212112212111111212121221221221122221111111111", "positions_angstrom": [[5.554, 1.892, 6.26], [6.562, 4.452, 5.751], [10.26, 9.547, 7.697], [0.335, 1.472, 8.816], [4.855, 10.169, 7.624], [3.696, 0.195, 5.283], [0.551, 8.508, 12.629], [0.95, 10.071, 5.37], [3.062, 7.31, 13.398], [6.982, 8.707, 7.725], [5.445, 3.518, 6.554], [1.334, 5.034, 12.492], [4.461, 0.828, 11.656], [2.313, 3.588, 6.187], [0.058, 5.784, 7.962], [3.505, 7.358, 9.677], [10.415, 3.168, 11.126], [0.138, 5.9, 6.348], [1.889, 1.726, 8.419], [5.742, 5.113, 14.567], [4.656, 7.613, 8.529], [2.215, 6.847, 8.899], [3.706, 7.771, 12.037], [8.174, 3.756, 9.449], [2.177, 0.62, 5.743], [10.296, 10.442, 9.025], [8.508, 4.7, 11.863], [1.954, 0.301, 12.201], [8.059, 2.088, 11.398], [8.821, 9.131, 5.666], [3.919, 3.954, 6.096], [5.776, 3.847, 8.144], [0.394, 7.495, 5.998], [2.238, 0.575, 7.352], [6.264, 9.827, 5.484], [5.506, 10.097, 11.445], [7.304, 8.705, 6.112], [2.917, 1.319, 11.316], [0.905, 5.95, 9.332], [1.16, 3.458, 15.135], [8.784, 0.11, 9.735], [6.494, 5.473, 10.34], [3.103, 8.615, 10.716], [1.367, 3.916, 11.346], [7.601, 5.665, 6.194], [6.919, 4.729, 8.948], [8.419, 0.524, 11.285], [4.982, 8.842, 12.397], [7.612, 5.646, 7.816], [1.64, 4.59, 9.903], [9.173, 5.46, 5.747], [9.719, 0.174, 12.172], [2.057, 3.175, 7.735], [10.387, 9.056, 6.154], [0.668, 9.732, 10.184], [5.102, 0.3, 6.14], [7.107, 5.578, 11.87], [5.566, 8.991, 8.49], [10.435, 6.535, 10.435], [0.612, 9.858, 11.815], [8.834, 3.414, 10.894], [7.103, 7.134, 5.657], [4.09, 6.525, 10.999], [1.957, 2.213, 5.321], [10.239, 4.263, 15.218], [1.336, 4.87, 5.837], [5.732, 9.591, 9.956], [7.638, 7.02, 12.38], [2.51, 2.817, 11.792], [10.461, 5.711, 14.557], [2.801, 1.384, 9.71], [7.051, 10.321, 11.973], [4.737, 3.148, 16.384], [2.868, 9.486, 16.858], [10.204, 4.403, 16.902], [1.317, 7.251, 21.184], [6.597, 7.414, 17.254], [10.208, 7.033, 17.133], [8.317, 5.885, 22.66], [10.068, 4.586, 22.289], [4.82, 2.002, 21.187], [4.82, 5.882, 22.656], [10.072, 5.646, 18.581], [8.307, 1.797, 19.057], [1.34, 3.016, 17.325], [8.56, 8.284, 17.127], [6.566, 9.835, 22.286], [6.57, 4.589, 22.287], [8.424, 7.002, 19.058], [6.502, 0.686, 18.613], [6.566, 8.362, 20.894], [1.333, 1.734, 18.995], [1.316, 2.0, 21.188], [1.355, 6.958, 19.081], [1.316, 8.691, 22.709], [8.315, 0.633, 22.664], [4.704, 8.202, 16.969], [10.012, 0.459, 18.549], [10.065, 9.836, 22.287], [3.068, 3.112, 20.903], [10.068, 3.112, 20.901], [8.314, 8.692, 22.706], [4.821, 3.442, 22.714], [6.527, 2.0, 17.072], [2.994, 6.926, 16.949], [4.712, 7.008, 19.019], [5.054, 4.584, 18.21], [4.814, 0.633, 22.659], [10.068, 8.362, 20.897], [3.067, 8.363, 20.897], [2.912, 1.601, 16.901], [8.317, 7.25, 21.182], [3.163, 5.536, 18.508], [2.972, 4.19, 16.936], [4.816, 7.25, 21.182], [3.068, 4.586, 22.289], [4.982, 9.782, 18.238], [1.318, 5.881, 22.657], [5.667, 6.682, 14.875], [6.536, 5.888, 18.603], [8.116, 4.585, 18.258], [1.326, 4.462, 18.8], [1.328, 8.321, 17.577], [9.99, 1.872, 17.115], [8.318, 3.443, 22.714], [10.273, 9.548, 17.082], [10.065, 5.833, 20.702], [1.398, 9.731, 18.982], [8.318, 2.0, 21.189], [4.718, 1.688, 19.093], [1.317, 3.44, 22.717], [3.06, 0.584, 20.703], [4.253, 4.454, 14.723], [3.067, 5.835, 20.703], [10.063, 0.584, 20.704], [3.099, 0.398, 18.555], [4.817, 8.69, 22.71], [6.564, 0.584, 20.703], [8.256, 3.061, 16.94], [8.079, 9.888, 18.286], [1.314, 0.632, 22.661], [6.569, 5.834, 20.699], [6.57, 3.113, 20.9], [3.066, 9.838, 22.287], [2.342, 5.439, 14.413], [8.88, 3.434, 15.041], [6.458, 4.255, 15.782], [5.06, 9.295, 15.338], [3.456, 0.236, 15.045], [4.699, 1.802, 14.974], [10.04, 6.626, 12.501], [8.287, 8.54, 15.253], [6.179, 4.894, 13.005], [6.661, 8.359, 14.0]]}, "structure_after_r2SCAN": {"cell_angstrom": [10.5, 10.5, 28.0], "elements": "O O O O O O O O O O Si O O Si O Si O Si Si Si O O Si O Si Si O O O O O O O O O Si Si Si Si O O O O Si Si Si Si O O O O O O Si O Si Si Si O Si Si O O O Si O O O O O O O Hf O O Hf O O O Hf Hf O Hf O Hf Hf Hf Hf O Hf O O Hf O O O Hf Hf Hf O O O O O O O O O O O O Hf Hf O Hf Hf O O O Hf O O Hf O O O O O Hf O O O O O O Hf O O Hf O O O O Hf Sm O O O Sm O Gd O O Gd", "tags": "0000001010011001100101110011100000010111111100110101001010111010101111111112112222111122112121221122222111122212112212111111212121221221221122221111111111", "positions_angstrom": [[5.554, 1.892, 6.26], [6.562, 4.452, 5.751], [10.26, 9.547, 7.697], [0.335, 1.472, 8.816], [4.855, 10.169, 7.624], [3.696, 0.195, 5.283], [0.622, 8.619, 12.661], [0.95, 10.071, 5.37], [3.031, 7.508, 13.381], [6.982, 8.707, 7.725], [5.445, 3.518, 6.554], [1.345, 5.142, 12.49], [4.507, 0.939, 11.611], [2.313, 3.588, 6.187], [0.058, 5.784, 7.962], [3.49, 7.392, 9.659], [10.454, 3.226, 11.126], [0.138, 5.9, 6.348], [1.889, 1.726, 8.419], [5.719, 5.123, 14.474], [4.656, 7.613, 8.529], [2.222, 6.882, 8.85], [3.674, 7.886, 11.998], [8.186, 3.768, 9.434], [2.177, 0.62, 5.743], [10.296, 10.442, 9.025], [8.537, 4.765, 11.804], [2.011, 0.386, 12.196], [8.102, 2.134, 11.386], [8.821, 9.131, 5.666], [3.919, 3.954, 6.096], [5.776, 3.847, 8.144], [0.394, 7.495, 5.998], [2.238, 0.575, 7.352], [6.264, 9.827, 5.484], [5.529, 10.188, 11.401], [7.304, 8.705, 6.112], [2.959, 1.421, 11.296], [0.921, 5.994, 9.31], [1.037, 3.522, 15.011], [8.791, 0.104, 9.742], [6.466, 5.472, 10.317], [3.084, 8.684, 10.646], [1.389, 4.011, 11.362], [7.601, 5.665, 6.194], [6.919, 4.729, 8.948], [8.447, 0.571, 11.279], [4.937, 8.967, 12.338], [7.612, 5.646, 7.816], [1.661, 4.652, 9.902], [9.173, 5.46, 5.747], [9.76, 0.251, 12.162], [2.057, 3.175, 7.735], [10.387, 9.056, 6.154], [0.694, 9.773, 10.189], [5.102, 0.3, 6.14], [7.112, 5.596, 11.824], [5.566, 8.991, 8.49], [10.483, 6.64, 10.405], [0.656, 9.944, 11.812], [8.874, 3.459, 10.876], [7.103, 7.134, 5.657], [4.066, 6.6, 11.013], [1.957, 2.213, 5.321], [10.123, 4.335, 15.054], [1.336, 4.87, 5.837], [5.754, 9.635, 9.933], [7.592, 7.063, 12.299], [2.541, 2.905, 11.777], [10.357, 5.813, 14.489], [2.817, 1.426, 9.699], [7.07, 10.379, 11.952], [4.616, 3.162, 16.272], [2.779, 9.6, 16.702], [10.057, 4.489, 16.74], [1.201, 7.4, 20.955], [6.492, 7.555, 17.062], [10.117, 7.146, 16.963], [8.201, 6.035, 22.431], [9.951, 4.736, 22.06], [4.703, 2.151, 20.958], [4.703, 6.032, 22.427], [9.951, 5.761, 18.381], [8.189, 1.939, 18.845], [1.223, 3.136, 17.142], [8.474, 8.396, 16.973], [6.449, 9.984, 22.057], [6.454, 4.739, 22.058], [8.306, 7.142, 18.846], [6.397, 0.804, 18.416], [6.45, 8.512, 20.665], [1.22, 1.872, 18.794], [1.2, 2.15, 20.959], [1.263, 7.102, 18.88], [1.2, 8.84, 22.48], [8.199, 0.782, 22.435], [4.59, 8.342, 16.862], [9.892, 0.6, 18.342], [9.949, 9.986, 22.058], [2.952, 3.261, 20.674], [9.951, 3.262, 20.672], [8.198, 8.841, 22.477], [4.704, 3.592, 22.484], [6.424, 2.089, 16.884], [2.875, 7.036, 16.729], [4.59, 7.158, 18.798], [4.913, 4.731, 18.065], [4.698, 0.782, 22.43], [9.951, 8.511, 20.668], [2.951, 8.513, 20.668], [2.808, 1.746, 16.718], [8.2, 7.4, 20.953], [3.039, 5.668, 18.315], [2.856, 4.327, 16.743], [4.7, 7.4, 20.953], [2.952, 4.736, 22.06], [4.865, 9.926, 18.099], [1.202, 6.031, 22.428], [5.572, 6.695, 14.709], [6.424, 6.007, 18.386], [8.006, 4.727, 18.098], [1.206, 4.609, 18.591], [1.215, 8.462, 17.4], [9.884, 1.987, 16.926], [8.202, 3.593, 22.485], [10.155, 9.659, 16.933], [9.948, 5.983, 20.472], [1.293, 9.878, 18.782], [8.201, 2.149, 20.96], [4.603, 1.849, 18.856], [1.2, 3.589, 22.488], [2.944, 0.734, 20.474], [4.247, 4.431, 14.612], [2.951, 5.985, 20.474], [9.947, 0.733, 20.475], [2.992, 0.538, 18.355], [4.701, 8.84, 22.481], [6.448, 0.734, 20.474], [8.122, 3.2, 16.759], [7.955, 10.031, 18.067], [1.198, 0.781, 22.432], [6.453, 5.984, 20.47], [6.454, 3.262, 20.671], [2.95, 9.987, 22.058], [2.352, 5.624, 14.531], [8.758, 3.521, 14.86], [6.415, 4.347, 15.752], [5.012, 9.374, 15.235], [3.318, 0.268, 14.747], [4.625, 1.852, 14.847], [10.014, 6.755, 12.474], [8.331, 8.569, 15.086], [6.224, 4.857, 12.95], [6.617, 8.41, 13.923]]}, "notes_on_the_results": {"known_limit": "Where our DFT code holds a lanthanide's 4f shell in the core, it uses pslibrary's PAW files with an added f projector. That projector was set by agreement with VASP, so a repeat in VASP isn't wholly independent. "}, "run_times": ["melt and quench of 2 cells with the learned potential PET-MAD, 64 runs (154 atoms): 2,703 to 4,880 s each on 4 vCPUs (AMD EPYC).", "r²SCAN relaxation in VASP, 128 runs (154 atoms): 825 to 3,685 s each on 16 vCPUs (AMD EPYC, Intel Xeon).", "HSE06 single point in VASP, 4 runs (154 atoms): 1,452 to 1,565 s each on 16 vCPUs (AMD EPYC)."]}